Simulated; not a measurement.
{"formula": "Y2NiAu3Ga4", "space_group": "P-4m2", "property": "Mössbauer parameters", "of": {"nucleus": "197Au"}, "method": {"name": "r²SCAN", "program": "dft", "known_error": "Those of linear gold(I) were 11 to 38% too small, and those of square-planar gold(III) up to 1.9 mm/s off, most of all where the measured one is near zero."}, "notes": ["Spin–orbit coupling is left out, which can move the gradients at and beside Au. In our tests it moved some heavy elements' by next to nothing, and Bi's in Bi₂Se₃ by over half.", "The line was fitted to shifts from −1.47 to +2.45 mm/s, so one outside that range may be further off."], "caution": "Some of these results are doubtful; see the notes after them.", "structure": {"cell": {"a": 4.17, "c": 10.766}, "sites": [["Y", "2g", 0, 0.5, 0.2382], ["Ni", "1a", 0, 0, 0], ["Au", "1b", 0.5, 0.5, 0], ["Au", "2g", 0, 0.5, 0.6436], ["Ga", "1c", 0.5, 0.5, 0.5], ["Ga", "1d", 0, 0, 0.5], ["Ga", "2g", 0, 0.5, 0.8749]], "relaxed_in": "r²SCAN", "starting_structure": "a calculated one from the Alexandria database"}, "values": {"sites": {"Au1": {"isomer_shift_mm_per_s": null, "quadrupole_splitting_mm_per_s": -0.06}, "Au2": {"isomer_shift_mm_per_s": null, "quadrupole_splitting_mm_per_s": -0.23, "Vzz_1e21_V_per_m2": -2.15, "asymmetry": 0.29, "Vzz_axis": "along c (towards a neighbouring Ga)"}}}, "ground_state": {"method": "r²SCAN", "program": "dft", "energy_above_hull_meV_per_atom": 64, "magnetic_order": "none"}, "notes_on_the_results": {"notes": ["The parameters are for atoms at rest. Velocities are for the γ ray of 77.3 keV. The splitting has the sign of eQVzz, for the ground level's tabulated quadrupole moment Q of +547 mb (Stone, IAEA, INDC(NDS)-0833, 2021). A site's number counts its element's sites in the structure's order.", "At Au1 the isomer shift comes out as +3.73 mm/s.", "At Au1, a coarser mesh of k-points changes the quadrupole splitting by 0.04 mm/s.", "So its gradient, in 10²¹ V/m², isn't given as a value: Vzz = −0.61 along c and η = 0.", "At Au2 the isomer shift comes out as +4.70 mm/s.", "At Au2, a coarser mesh of k-points changes the quadrupole splitting by 0.01 mm/s.", "By Löwdin's projections in the DFT code, Au1's d orbitals hold 9.54 electrons, and dxy + dx²−y² − (dxz + dyz)/2 − dz² is +0.01, with z along the axis of Vzz; Au2's d orbitals hold 9.53 electrons, and dxy + dx²−y² − (dxz + dyz)/2 − dz² is +0.01, with z along the axis of Vzz. These counts move charge from anions to cations, so they compare only between sites with like neighbours, and to about 0.03 electron. A positive imbalance makes Vzz more positive, but uneven p orbitals, which aren't counted, often outweigh it.", "The isomer shift is against a source in Pt, from the density at the nucleus by a straight line that is fitted to the measured shifts of 12 sites. It misses those by nearly a fifth of their range, so the shift isn't given as a value."]}, "run_times": {"this_property": ["r²SCAN single point with electric field gradients (10 atoms, 2,250 k-points): 2.3 min on 4 vCPUs (Intel Xeon).", "r²SCAN single point with electric field gradients on a coarser k-mesh as a check (10 atoms, 968 k-points): 1.7 min on 4 vCPUs (Intel Xeon).", "r²SCAN single point (10 atoms, 486 k-points): 57 s on 4 vCPUs (AMD EPYC).", "Together these used 20 vCPU-minutes."]}}